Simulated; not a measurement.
{"what": "Modifying a surface, as before an etch: added H, on bare Al(110)", "coverage": "4 H atoms in the cell, which is 4.4 per nm², or 1/2 for each (1×1) cell of the unreconstructed face", "series": "The coverage changes, through 1, 2, 4, 6, 8, 12, 16 and 24 in the cell.", "method": "Plane-wave PAW DFT in our DFT code, with a smooth cutoff centred on 570 eV, a shifted 3×4 mesh, a dipole correction, and Gaussian smearing of 0.2 eV, extrapolated to zero. Slabs and gases were relaxed in r²SCAN+rVV10. RPBE and rev-vdW-DF2 are single points on the r²SCAN+rVV10 structures and lattice, and of those only rev-vdW-DF2 has dispersion. The cell keeps the untreated lattice, so a modified layer can be strained. Energies have no zero-point, thermal or spin–orbit terms, and none is a barrier. Each slab's energy had a search for lower electronic states, spin-polarised ones included. Each gas is the lowest of a few shapes, in each functional's own lowest spin, which needn't be the measured ground state.", "starting_surface": "Al₆₄, over 90.0 Å². The slab was cut from the bulk crystal, with 8 atomic layers. The lowest 3 are held at the bulk's places.", "search": "Basin hopping with short anneals, on the learned potentials PET-MAD-XS and PET-MAD-S (1.6), which have no spin, tried 7,606 structures, with the added atoms on the surface, in its bonds and beneath it. From the lowest, 200 more were tried on another learned potential. The lowest structures with other added elements were also tried here, first on a learned potential. The surface's own atoms could move, but none was added or lost. A structure didn't count if a molecule had come off (but for a hydride that hydrogen bonds hold), if two like added atoms had bonded, if one lay among the held atoms, or if it stood over 6 Å above the starting top. DFT calculated 20 of them and relaxed 19, with PET-MAD-S choosing the optimiser's steps. DFT ranked them without spin, apart from the few that had a search for lower states. The lowest in this cell needn't be the real surface's form, nor one that it can reach.", "known_errors": "This kind's check against measurements passed for structures, and missed for energies and levels. In r²SCAN+rVV10, 25 bond lengths of adatoms on metals, Si and Ge were off by a mean 1.3% (0.03 Å), and the commonest site was right in all 30 layers, though for I on Ni(100) the lowest structure was a rebuilt one, and not the measured overlayer. It overbound H, O, Cl and I on metals by a mean 12% of the bond to the free atom (0.41 eV in 14 cases, against a mark of 8%), and by 28% in the four with a halogen. On those 14, rev-vdW-DF2 erred by 12% and RPBE by 5%. They take the lowest calculated coverage, which can be below the measured one. In r²SCAN+rVV10, eight changes of a work function, ionisation energy or electron affinity were off by a mean 38% (0.51 eV, against a mark of 25%), and 11 of 12 measured signs were right. The largest error was 87% (2.6 eV), for O on diamond, where the search found a rebuilt layer that the real surface needn't have. Against nine measured enthalpies of reactions among main-group gases, the bare electronic energies were off by a mean 2% (0.16 eV) in r²SCAN+rVV10, 8% in RPBE, 5% in rev-vdW-DF2 and 2% in HSE06. Against four of tungsten's fluorides, which also lack spin–orbit coupling, r²SCAN+rVV10 overbound by a mean 7% (0.9 eV). Removal energies haven't been checked against measurements, and aren't etch rates. They can jump by several eV between coverages, with how well the hole heals. Of about 1,600 whose remaining atoms another calculation also reached, a fifth were over 10% lower with the rest in its lowest known form. RPBE's removal energies can be far below the others'. In one test each on Si, TiN and HfO₂, relaxing the slabs in RPBE at its own volume raised them by 1, 5 and 19% (up to 0.65 eV), which closed under a fifth of that difference. A second search, twice as hard and from another seed, ended over 0.05 eV a cell above or below the first in 3 of 78 plain overlayers, and in 33 of 76 rebuilt layers. Those 33 differed by a median 3% of the mean reaction energy (0.04 eV), and four by over 10%. On the same structures and one k-point, VASP differed from our DFT code by a mean 0.7% in both 173 reaction energies (0.01 eV) and 100 removal energies (0.03 eV). Lower structures can still have been missed. A rebuilt layer's shift of levels depends on the structure that its search ended in, which all the methods share. In 76 such layers a second search moved it by a mean 22% (0.24 eV) in r²SCAN+rVV10, and by up to 2 eV, with a change of sign. It moved 78 plain overlayers' shifts by a mean 4%, and seven of those by 0.05 to 0.5 eV.", "lowest_structure_in_r²SCAN+rVV10": "Back bonds broken in the cell: 6. Added atoms that lie beneath a neighbour: 0. Atoms other than H, N, O, S and halogens that lie over 1.2 Å from the starting places that they best match: 1 Al (up to 4.9 Å; 1 lifted by over 1.5 Å, and at most 1.5). New bonds among the surface's own atoms: 4 Al–Al.", "reaction_energies_eV (negative is downhill)": [{"reaction": "1/2 H₂(g) → H(surface)", "mean_from_the_starting_surface": {"r²SCAN+rVV10": 0.0, "RPBE": 0.11, "rev-vdW-DF2": 0.03}, "methods_on_its_sign": "too near zero to tell", "mean_from_2_to_4_in_the_cell": {"r²SCAN+rVV10": -0.02, "RPBE": 0.08, "rev-vdW-DF2": 0.0}}, {"reaction": "H(g) → H(surface)", "mean_from_the_starting_surface": {"r²SCAN+rVV10": -2.34, "RPBE": -2.17, "rev-vdW-DF2": -2.4}, "methods_on_its_sign": "they agree"}], "taking_off_an_atom": {"about": "The energy to take one atom of the surface into the gas, alone or with ligands from within 5 Å. PET-MAD-S ranked up to 12 unlike atoms that have enough within that reach, mostly with only their own and the nearest others, and DFT relaxed what the easiest of those left behind. That had no further search, so each value is an upper bound on its reaction's energy in this cell. A lone atom was taken from a modified site. Bonds and moves are net changes, since a like atom can drop into the hole. Only these products were tried.", "from_this_surface": [{"leaves_as": "AlH(g)", "its_unpaired_electrons_in_r²SCAN+rVV10": 0, "energy_eV": {"r²SCAN+rVV10": 3.18, "RPBE": 2.43, "rev-vdW-DF2": 2.72}, "methods_on_the_sign": "they agree", "bonds_cut": {"Al–Al": 6, "Al–H": 2}, "its_ligands": "It had none of its 1 ligand, and took 1 from other atoms.", "atoms_tried": 12, "largest_move_of_the_rest_Å": 0.49}, {"leaves_as": "AlH₃(g)", "its_unpaired_electrons_in_r²SCAN+rVV10": 0, "energy_eV": {"r²SCAN+rVV10": 1.77, "RPBE": 1.1, "rev-vdW-DF2": 1.45}, "methods_on_the_sign": "they agree", "bonds_cut": {"Al–Al": 5, "Al–H": 3}, "its_ligands": "It had 3 of its 3 ligands already.", "atoms_tried": 7, "largest_move_of_the_rest_Å": 0.63, "with_the_rest_in_its_lowest_known_form": {"about": "Another calculation reached a lower structure of the remaining atoms, by taking AlH off the surface with added H (2 in the cell). Getting there from this one may take several hops, which weren't calculated.", "energy_eV": {"r²SCAN+rVV10": 1.66, "RPBE": 1.02, "rev-vdW-DF2": 1.38}}}], "from_the_starting_surface": [{"leaves_as": "Al(g)", "its_unpaired_electrons_in_r²SCAN+rVV10": 1, "energy_eV": {"r²SCAN+rVV10": 3.92, "RPBE": 3.27, "rev-vdW-DF2": 3.48}, "methods_on_the_sign": "they agree", "bonds_cut": {"Al–Al": 7}, "atoms_tried": 3, "largest_move_of_the_rest_Å": 0.09}]}, "the_modified_layer": {"about": "All in r²SCAN+rVV10, as means over each group. For the surface's own atoms, two numbers are the values before and after the modification. Bonds are judged by distance. A back bond joins two of the starting surface's atoms, other than H and terminal groups, and counts as broken once it's 25% longer or another atom has gone into it. ICOHP (more negative for a stronger covalent bond, and not a bond energy) and the bond order ICOBI come from our DFT code's own, still provisional projection, and compare only between bonds of the same elements. Bader's charges are left out where their basins are in doubt. Löwdin's depend on the projection, and show only trends.", "added_atoms": [{"atoms": "3 H, bonded to 2 Al", "height_over_those_Å": 0.78, "Bader_charge_e": -0.85, "Löwdin_charge_e": -0.15, "H–Al": {"length_Å": 1.755, "range_Å": [1.66, 1.86], "ICOHP_eV": -3.14, "ICOBI": 0.41}}, {"atoms": "1 H, bonded to 1 Al", "height_over_those_Å": 1.46, "Bader_charge_e": -0.7, "Löwdin_charge_e": -0.15, "H–Al": {"length_Å": 1.586, "ICOHP_eV": -5.68, "ICOBI": 0.85}}], "lowest_and_highest_added_atom_over_the_starting_top_Å": [1.53, 3.0], "mean_distance_to_the_nearest_like_added_atom_Å": {"H": 2.42}, "the_surface's_atoms": [{"atoms": "3 Al, bonded to 1 H of the added atoms", "rise_Å": 0.02, "Bader_charge_e": [-0.07, 0.54], "change_of_Löwdin_charge_e": 0.12, "back_bonds_an_atom": {"before": 7.0, "kept": 7.0, "new": {"Al": 1.0}}, "kept_back_bonds": {"to": "Al", "length_Å": [2.789, 2.817], "ICOHP_eV": [-2.21, -2.01], "ICOBI": [0.371, 0.311]}}, {"atoms": "1 lifted Al, bonded to 4 H of the added atoms", "rise_Å": 1.54, "Bader_charge_e": [-0.07, 1.87], "change_of_Löwdin_charge_e": 0.42, "back_bonds_an_atom": {"before": 7.0, "kept": 1.0, "broken": 6.0, "new": {"Al": 4.0}}, "kept_back_bonds": {"to": "Al", "length_Å": [2.822, 2.869], "ICOHP_eV": [-2.68, -2.12], "ICOBI": [0.471, 0.335]}}], "broken_back_bonds_in_the_cell": 6}, "levels_eV": {"work_function_before_and_after": {"r²SCAN+rVV10": [4.18, 4.58], "RPBE": [4.03, 4.42], "rev-vdW-DF2": [4.26, 4.63]}, "its_change": {"r²SCAN+rVV10": 0.4, "RPBE": 0.4, "rev-vdW-DF2": 0.38}}, "other_structures": {"others_that_r²SCAN+rVV10_relaxed_to_within_0.01_to_0.2_eV_a_cell": 9, "some_with_other_sites_or_bonds (which needn't be the next lowest)": [{"r²SCAN+rVV10_energy_above_this_one_eV_a_cell": 0.03, "added_atoms": "2 H bonded to 1 Al; 2 H bonded to 2 Al. Broken bonds of the surface's own: 6. New ones: 4."}, {"r²SCAN+rVV10_energy_above_this_one_eV_a_cell": 0.11, "added_atoms": "4 H bonded to 1 Al. Broken bonds of the surface's own: 0."}]}, "structure": {"about": "Relaxed in r²SCAN+rVV10, in Cartesian Å, and without its 40 deepest atoms.", "cell": [[11.281, 0.0, 0.0], [0.0, 7.977, 0.0], [0.0, 0.0, 29.0]], "added": ["H 4.72 2.42 14.81", "H 3.05 0.72 13.42", "H 2.87 3.22 13.36", "H 5.40 0.56 13.35"], "others": ["Al 4.25 2.02 13.35", "Al 2.70 0.08 11.84", "Al 2.76 3.93 11.84", "Al 5.77 0.04 11.81", "Al 11.25 0.02 11.77", "Al 8.52 0.01 11.76", "Al 5.65 3.95 11.76", "Al 11.28 3.99 11.75", "Al 4.20 6.03 10.67", "Al 7.08 5.95 10.55", "Al 9.86 5.94 10.49", "Al 1.40 5.98 10.49", "Al 7.12 2.03 10.48", "Al 9.86 2.05 10.47", "Al 4.22 1.98 10.46", "Al 1.38 2.01 10.41", "Al 8.46 4.00 9.06", "Al 5.67 7.96 9.04", "Al 5.64 4.00 9.04", "Al 11.26 7.97 9.02", "Al 2.80 7.96 9.01", "Al 2.83 4.01 9.00", "Al 8.46 7.97 8.99", "Al 11.28 4.01 8.98"]}, "run_times": ["r²SCAN+rVV10 relaxation of the starting surface in our DFT code, with other functionals' single points (64 atoms): 290 s on 16 vCPUs (AMD EPYC).", "r²SCAN+rVV10 relaxations of a gas in our DFT code, with other functionals' single points, 5 runs (1 to 4 atoms): 29 to 1,196 s each on 8 vCPUs (AMD EPYC, AMD EPYC 9755).", "relaxations with the treatment undone, on the learned potential PET-MAD-S (1.6): 22 s on 32 vCPUs (AMD EPYC).", "r²SCAN+rVV10 relaxations of the surfaces that products leave behind, in our DFT code, with other functionals' single points, 3 runs (63 to 66 atoms): 372 to 539 s each on 32 vCPUs (AMD EPYC, AMD EPYC 9755).", "basin hopping on the learned potentials PET-MAD-XS and PET-MAD-S (1.6), 2 runs (68 atoms): 473 to 590 s each on 16 vCPUs (AMD EPYC, Intel Xeon).", "random changes to structures, with no calculation: 6 s on 4 vCPUs (AMD EPYC).", "relaxations with a learned potential, and not DFT, 2 runs (68 atoms): 1 to 17 s each on one shared H100.", "r²SCAN+rVV10 relaxations of a coverage's candidates in our DFT code, with other functionals' single points (68 atoms): 1,463 s on 32 vCPUs (AMD EPYC)."]}